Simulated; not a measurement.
{"material": "Zr₂Rh on GaAs(001)", "family": "metallic compounds on III–V and II–VI semiconductors", "design": {"semiconductor": "GaAs", "face": "(001)", "contact": "Zr2Rh"}, "name": "Zr₂Rh on GaAs(001)", "semiconductor": "GaAs", "semiconductor_face": "(001)", "contact": "Zr2Rh", "contact_structure": "relaxed from COD 1524522", "contact_space_group": "I4/mcm", "spin": "none, so any magnetic order is left out", "terminating_element": null, "segregated_element": null, "method": "Periodic cells of alternating semiconductor and contact, each with two interfaces and its own orientation of the contact, which takes the strain. The learned potential PET-MAD chose each cell's endings and arrangement. Our DFT code then relaxed all but the semiconductor's middle in r²SCAN (PAW, 480 eV). A barrier joins r²SCAN's Fermi level to the bulk's HSE06 band edges through the electrostatic potential in that middle, with spin–orbit coupling in the valence edge. It and the interface energy are means of the cell's two interfaces. The interface energy is against the bulk semiconductor and the strained contact, whose strain energy is the learned potential's, at the chemical potentials given, which are in the middle of any range that is left free, and against the pure element for any added atoms. That with no reservoir has each cell at the potentials that favour it least, of those that the two crystals allow. A relaxation has settled once its forces are under 0.12 eV/Å and the next step promises under 0.03 eV, or once they are under 0.35 eV/Å and two steps have gained under 0.03 eV.", "check_against_measurements": {"summary": "This method failed its comparison with measurements on such contacts. Against 47 published barriers of cleanly laid contacts on III–V crystals, nearly all pure metals and two on an antimony-covered face, it was 0.30 eV off (root mean square), and 0.19 eV too low on average. The difference between two contacts on one crystal was 0.22 eV off, which is worse than the 0.17 eV of predicting none, though the difference between two semiconductors under one metal did beat that. These compounds, the ordered alloys and interface energies are unchecked. So these values are this method's, and aren't known to be a real contact's.", "properties": {}}, "notes": ["arsenic's chemical potential is against its layers as r²SCAN relaxed them, which lie much further apart than in grey arsenic", "every interface is clean and at 0 K; the search lets the outer 3 to 4 Å of each crystal mix, which for a reactive metal can take up most or all of the contact, as that may be only 11 Å thick", "the search is short and can miss the lowest arrangement, and the barriers have no image lowering or band bending", "the k-mesh is shifted to leave out the zone's centre, so states at a band's very edge aren't sampled; a negative barrier means that the Fermi level lies in the band, and its size is rough", "VASP supplied the band edges' small steps from the k-mesh to the true extrema, and the spin–orbit shift"], "caution": "Some of these results are doubtful; see the notes after them.", "electron_barrier_eV": 0.58, "hole_barrier_eV": 0.64, "hse06_band_gap_eV": 1.23, "interface_energy_J_per_m2": -0.44, "interface_energy_with_no_reservoir_J_per_m2": 0.12, "values_are": "means over the cells", "cells_without_a_result": 0, "barrier_standard_error_eV": 0.11, "barrier_standard_error_is": "from these cells' scatter", "chemical_potentials_against_the_elements_eV": {"Ga": -0.45, "As": -0.45, "Zr": -0.44, "Rh": -0.89}, "cells": [{"contact_face": "(110)", "contact_strains_percent": [3.0, 0.2], "area_angstrom2": 80.4, "formula": "As47Ga40Rh18Zr44", "electron_barrier_eV": 0.47, "hole_barrier_eV": 0.75, "interface_energy_J_per_m2": -0.42, "k_mesh": [6, 2, 1], "largest_force_eV_per_angstrom": 0.065, "relaxation_settled": true, "thickest_mixed_layer_angstrom": 3.8, "contact_atoms": 62, "contact_atoms_over_3.6_angstrom_from_the_semiconductors": 29, "structure_from_the_learned_potential": {"lattice_angstrom": [[4.01, 4.01, 0.0], [-12.029, 8.019, 0.0], [2.249, -0.607, 39.468]], "species": ["Zr", "Zr", "Zr", "Rh", "Rh", "Rh", "Rh", "Rh", "Rh", "Zr", "Zr", "Zr", "As", "As", "Zr", "Zr", "Zr", "Zr", "As", "As", "As", "Ga", "Zr", "Zr", "Ga", "As", "Ga", "Ga", "Zr", "Ga", "As", "As", "As", "As", "As", "Ga", "Ga", "Ga", "Ga", "Ga", "As", "As", "As", "As", "As", "Ga", "Ga", "Ga", "Ga", "Ga", "As", "As", "As", "As", "As", "Ga", "Ga", "Ga", "Ga", "Ga", "As", "As", "As", "As", "As", "Ga", "Ga", "Ga", "Ga", "Ga", "As", "As", "As", "As", "As", "Ga", "Ga", "Ga", "Ga", "Ga", "As", "As", "As", "As", "As", "Ga", "Ga", "Ga", "Ga", "Ga", "As", "As", "As", "As", "As", "Ga", "Ga", "Ga", "Ga", "Zr", "Zr", "Ga", "Zr", "As", "As", "As", "Zr", "Zr", "Zr", "Zr", "As", "As", "As", "Zr", "Zr", "Zr", "Rh", "Rh", "Rh", "Rh", "Rh", "Rh", "Zr", "Zr", "Zr", "Zr", "Zr", "Zr", "Zr", "Zr", "Zr", "Zr", "Zr", "Zr", "Rh", "Rh", "Rh", "Rh", "Rh", "Rh", "Zr", "Zr", "Zr", "Zr", "Zr", "Zr", "Zr", "Zr", "Zr"], "cartesian_positions_angstrom": [[-1.836, 1.32, -16.04], [-3.096, 6.535, -16.034], [-8.476, 7.749, -15.795], [-11.08, 8.512, -15.48], [-5.854, 7.269, -15.154], [-7.85, 5.275, -14.721], [-9.242, 10.569, -15.298], [-2.386, 3.861, -15.263], [-0.38, 5.857, -15.251], [-6.859, 9.969, -14.358], [-5.079, 4.484, -14.333], [0.303, 3.192, -14.354], [-0.652, 0.487, -13.612], [-3.982, 7.037, -13.49], [-6.598, 7.214, -12.579], [-2.593, 2.198, -12.928], [-1.906, 5.486, -12.981], [-9.848, 8.573, -12.855], [-7.544, 9.557, -11.62], [-0.069, 3.945, -11.787], [-4.412, 3.795, -11.792], [-8.976, 5.876, -12.339], [2.58, 3.42, -11.248], [-7.087, 4.166, -11.19], [-5.505, 6.21, -10.019], [-11.003, 9.176, -10.43], [-1.327, 2.092, -10.168], [-3.048, 5.592, -10.222], [-0.17, 5.883, -9.892], [-5.664, 9.73, -9.884], [-2.0, 3.964, -8.618], [1.975, 4.055, -8.633], [-1.962, 7.949, -8.618], [-10.106, 7.819, -8.59], [-5.958, 7.917, -8.349], [0.052, 3.981, -7.099], [-8.069, 8.073, -7.124], [-3.921, 8.017, -7.041], [-4.005, 4.02, -7.096], [3.942, 4.008, -7.134], [-0.001, 1.985, -5.695], [-8.014, 6.046, -5.69], [-8.05, 10.047, -5.686], [-0.001, 6.005, -5.692], [-3.985, 6.003, -5.668], [-6.015, 10.024, -4.253], [-2.005, 6.015, -4.253], [-6.015, 6.015, -4.253], [2.005, 2.005, -4.253], [-2.005, 2.005, -4.253], [-10.024, 8.019, -2.835], [-6.015, 4.01, -2.835], [-6.015, 8.019, -2.835], [2.005, 4.01, -2.835], [-2.005, 4.01, -2.835], [-4.01, 8.019, -1.418], [0.0, 4.01, -1.418], [-4.01, 4.01, -1.418], [-8.019, 8.019, -1.418], [0.0, 0.0, -1.418], [-8.019, 6.015, 0.0], [0.0, 6.015, 0.0], [-4.01, 6.015, 0.0], [-8.019, 10.024, 0.0], [0.0, 2.005, 0.0], [-2.005, 6.015, 1.418], [2.005, 2.005, 1.418], [-2.005, 2.005, 1.418], [-6.015, 6.015, 1.418], [-6.015, 10.024, 1.418], [-2.005, 8.019, 2.835], [2.005, 4.01, 2.835], [-2.005, 4.01, 2.835], [-6.015, 8.019, 2.835], [-10.024, 8.019, 2.835], [0.0, 4.01, 4.253], [-8.019, 8.019, 4.253], [0.0, 0.0, 4.253], [-4.01, 4.01, 4.253], [-4.01, 8.019, 4.253], [-0.013, 5.995, 5.719], [-8.006, 10.024, 5.618], [-0.061, 2.008, 5.652], [-4.014, 6.034, 5.738], [-7.964, 6.007, 5.68], [1.978, 1.981, 6.937], [-5.991, 9.951, 7.006], [-2.009, 2.019, 7.145], [-2.015, 6.039, 7.174], [-6.002, 6.088, 7.219], [-9.995, 7.991, 8.304], [-6.217, 8.178, 8.626], [2.112, 3.866, 8.5], [-5.858, 4.055, 8.651], [-2.047, 3.972, 8.721], [-4.03, 8.051, 9.785], [-7.862, 11.476, 9.911], [0.14, 3.953, 9.921], [-4.096, 5.57, 10.195], [-3.981, 2.782, 10.425], [-9.54, 9.283, 10.519], [-8.253, 6.904, 11.01], [-6.513, 9.274, 11.335], [-0.024, 1.678, 11.377], [-5.949, 6.677, 11.917], [-2.196, 6.551, 11.908], [1.877, 3.952, 12.438], [-1.181, 3.978, 12.494], [-3.742, 8.466, 12.94], [-4.28, 4.92, 13.008], [-3.27, 2.371, 13.023], [-8.643, 9.783, 13.214], [-9.42, 6.395, 13.675], [0.654, 0.579, 13.845], [-6.638, 7.548, 14.378], [-1.44, 6.245, 14.595], [-0.19, 3.33, 14.893], [1.852, 5.34, 14.964], [-4.005, 6.773, 15.269], [-9.121, 8.197, 15.443], [-5.911, 4.782, 15.316], [-7.125, 10.143, 15.498], [2.299, 2.865, 15.611], [-2.962, 3.895, 15.786], [-4.405, 9.352, 16.065], [-7.326, 8.315, 17.592], [-2.093, 7.063, 17.551], [-0.675, 1.746, 17.164], [-10.487, 7.488, 17.597], [-5.153, 6.11, 17.564], [0.152, 4.894, 17.235], [-4.216, 9.197, 19.134], [-2.903, 3.907, 18.896], [2.368, 2.67, 18.852], [-6.958, 9.94, 19.76], [-5.551, 4.536, 19.88], [-0.237, 3.273, 19.544], [-8.953, 7.967, 19.762], [-3.56, 6.531, 19.905], [1.774, 5.282, 19.535], [0.342, 0.693, 20.347], [-6.224, 7.183, 20.534], [-0.883, 5.907, 20.398], [-9.408, 6.358, 21.923], [-4.079, 5.03, 22.216], [1.274, 3.79, 21.917], [-8.555, 9.586, 21.913], [-3.14, 8.175, 22.172], [-1.838, 2.887, 21.971]]}, "structure_relaxed_in_r2scan": {"lattice_angstrom": [[4.01, 4.01, 0.0], [-12.029, 8.019, 0.0], [2.353, -0.6, 39.358]], "species": ["Zr", "Zr", "Zr", "Rh", "Rh", "Rh", "Rh", "Rh", "Rh", "Zr", "Zr", "Zr", "As", "As", "Zr", "Zr", "Zr", "Zr", "As", "As", "As", "Ga", "Zr", "Zr", "Ga", "As", "Ga", "Ga", "Zr", "Ga", "As", "As", "As", "As", "As", "Ga", "Ga", "Ga", "Ga", "Ga", "As", "As", "As", "As", "As", "Ga", "Ga", "Ga", "Ga", "Ga", "As", "As", "As", "As", "As", "Ga", "Ga", "Ga", "Ga", "Ga", "As", "As", "As", "As", "As", "Ga", "Ga", "Ga", "Ga", "Ga", "As", "As", "As", "As", "As", "Ga", "Ga", "Ga", "Ga", "Ga", "As", "As", "As", "As", "As", "Ga", "Ga", "Ga", "Ga", "Ga", "As", "As", "As", "As", "As", "Ga", "Ga", "Ga", "Ga", "Zr", "Zr", "Ga", "Zr", "As", "As", "As", "Zr", "Zr", "Zr", "Zr", "As", "As", "As", "Zr", "Zr", "Zr", "Rh", "Rh", "Rh", "Rh", "Rh", "Rh", "Zr", "Zr", "Zr", "Zr", "Zr", "Zr", "Zr", "Zr", "Zr", "Zr", "Zr", "Zr", "Rh", "Rh", "Rh", "Rh", "Rh", "Rh", "Zr", "Zr", "Zr", "Zr", "Zr", "Zr", "Zr", "Zr", "Zr"], "cartesian_positions_angstrom": [[-1.872, 1.294, -16.102], [-2.987, 6.416, -16.043], [-8.41, 7.667, -15.618], [-11.079, 8.489, -15.433], [-5.767, 7.09, -15.116], [-7.788, 5.048, -15.012], [-9.248, 10.521, -15.32], [-2.379, 3.826, -15.192], [-0.345, 5.828, -15.097], [-6.885, 9.92, -14.318], [-5.05, 4.45, -14.302], [0.331, 3.164, -14.327], [-0.725, 0.395, -13.638], [-3.852, 7.068, -13.488], [-6.432, 7.327, -12.526], [-2.572, 2.153, -12.911], [-1.852, 5.489, -12.913], [-9.846, 8.611, -12.873], [-7.576, 9.526, -11.567], [-0.049, 3.922, -11.716], [-4.352, 3.847, -11.748], [-8.773, 5.922, -12.608], [2.58, 3.366, -11.199], [-7.073, 4.216, -11.168], [-5.528, 6.242, -9.927], [-11.034, 9.187, -10.415], [-1.341, 2.07, -10.13], [-3.034, 5.625, -10.202], [-0.159, 5.916, -9.882], [-5.509, 9.644, -10.01], [-2.014, 3.984, -8.591], [1.968, 4.05, -8.599], [-1.94, 7.977, -8.585], [-10.094, 7.738, -8.654], [-5.968, 7.964, -8.293], [0.047, 3.981, -7.08], [-8.1, 8.072, -7.128], [-3.913, 8.035, -7.025], [-4.0, 4.032, -7.071], [3.971, 3.985, -7.154], [0.007, 1.972, -5.688], [-8.02, 6.058, -5.666], [-8.05, 10.043, -5.674], [-0.004, 6.007, -5.681], [-3.988, 6.017, -5.646], [-6.015, 10.024, -4.253], [-2.005, 6.015, -4.253], [-6.015, 6.015, -4.253], [2.005, 2.005, -4.253], [-2.005, 2.005, -4.253], [-10.024, 8.019, -2.835], [-6.015, 4.01, -2.835], [-6.015, 8.019, -2.835], [2.005, 4.01, -2.835], [-2.005, 4.01, -2.835], [-4.01, 8.019, -1.418], [0.0, 4.01, -1.418], [-4.01, 4.01, -1.418], [-8.019, 8.019, -1.418], [0.0, 0.0, -1.418], [-8.019, 6.015, 0.0], [0.0, 6.015, 0.0], [-4.01, 6.015, 0.0], [-8.019, 10.024, 0.0], [0.0, 2.005, 0.0], [-2.005, 6.015, 1.418], [2.005, 2.005, 1.418], [-2.005, 2.005, 1.418], [-6.015, 6.015, 1.418], [-6.015, 10.024, 1.418], [-2.005, 8.019, 2.835], [2.005, 4.01, 2.835], [-2.005, 4.01, 2.835], [-6.015, 8.019, 2.835], [-10.024, 8.019, 2.835], [0.0, 4.01, 4.253], [-8.019, 8.019, 4.253], [0.0, 0.0, 4.253], [-4.01, 4.01, 4.253], [-4.01, 8.019, 4.253], [-0.011, 6.002, 5.703], [-8.035, 10.023, 5.622], [-0.051, 2.015, 5.638], [-4.024, 6.034, 5.707], [-7.976, 6.007, 5.673], [1.957, 1.963, 6.992], [-6.017, 9.938, 6.996], [-2.003, 2.002, 7.126], [-2.024, 6.04, 7.139], [-6.004, 6.1, 7.195], [-9.999, 7.95, 8.312], [-6.29, 8.152, 8.6], [2.099, 3.907, 8.503], [-5.901, 4.073, 8.611], [-2.041, 3.982, 8.647], [-4.094, 8.008, 9.72], [-7.887, 11.371, 9.895], [0.111, 3.892, 9.937], [-4.081, 5.584, 10.288], [-4.019, 2.755, 10.225], [-9.391, 9.028, 10.61], [-8.057, 6.635, 10.906], [-6.448, 9.235, 11.436], [0.136, 1.654, 11.336], [-5.852, 6.633, 12.029], [-2.107, 6.414, 11.871], [2.021, 3.843, 12.426], [-1.037, 3.81, 12.56], [-3.544, 8.345, 13.128], [-4.109, 4.851, 13.069], [-3.191, 2.266, 12.814], [-8.565, 9.657, 13.271], [-9.282, 6.265, 13.753], [0.733, 0.576, 13.853], [-6.532, 7.485, 14.501], [-1.266, 6.181, 14.567], [-0.038, 3.298, 14.845], [1.941, 5.323, 14.9], [-3.886, 6.715, 15.249], [-9.032, 8.125, 15.485], [-5.786, 4.703, 15.288], [-7.034, 10.062, 15.51], [2.398, 2.844, 15.63], [-2.77, 3.879, 15.741], [-4.309, 9.294, 16.231], [-7.244, 8.277, 17.672], [-2.041, 7.033, 17.533], [-0.6, 1.727, 17.148], [-10.445, 7.482, 17.615], [-5.113, 6.073, 17.56], [0.265, 4.856, 17.203], [-4.123, 9.182, 19.216], [-2.816, 3.898, 18.821], [2.396, 2.71, 18.779], [-6.884, 9.95, 19.788], [-5.416, 4.47, 19.83], [-0.189, 3.292, 19.472], [-8.897, 7.96, 19.778], [-3.435, 6.502, 19.819], [1.83, 5.296, 19.456], [0.401, 0.705, 20.265], [-6.123, 7.153, 20.517], [-0.76, 5.859, 20.356], [-9.256, 6.296, 21.902], [-3.929, 4.956, 22.041], [1.38, 3.779, 21.87], [-8.518, 9.621, 21.825], [-3.032, 8.143, 22.157], [-1.676, 2.811, 21.89]]}}, {"contact_face": "(110)", "contact_strains_percent": [6.3, -2.9], "area_angstrom2": 80.4, "formula": "As45Ga40Rh19Zr43", "electron_barrier_eV": 0.69, "hole_barrier_eV": 0.53, "interface_energy_J_per_m2": -0.45, "rough_electron_barriers_at_the_semiconductors_upper_and_lower_faces_from_the_field_in_its_middle_eV": [0.76, 0.63], "k_mesh": [6, 2, 1], "largest_force_eV_per_angstrom": 0.077, "relaxation_settled": true, "thickest_mixed_layer_angstrom": 2.8, "contact_atoms": 62, "contact_atoms_over_3.6_angstrom_from_the_semiconductors": 25, "structure_from_the_learned_potential": {"lattice_angstrom": [[4.01, 4.01, 0.0], [-12.029, 8.019, 0.0], [3.059, -0.942, 38.974]], "species": ["Zr", "Zr", "Zr", "Rh", "Rh", "Rh", "Rh", "Rh", "Rh", "Zr", "Zr", "Zr", "As", "As", "As", "Zr", "Zr", "Zr", "Zr", "As", "Rh", "As", "Zr", "Zr", "Zr", "Ga", "Ga", "Ga", "Ga", "Ga", "As", "As", "As", "As", "As", "Ga", "Ga", "Ga", "Ga", "Ga", "As", "As", "As", "As", "As", "Ga", "Ga", "Ga", "Ga", "Ga", "As", "As", "As", "As", "As", "Ga", "Ga", "Ga", "Ga", "Ga", "As", "As", "As", "As", "As", "Ga", "Ga", "Ga", "Ga", "Ga", "As", "As", "As", "As", "As", "Ga", "Ga", "Ga", "Ga", "Ga", "As", "As", "As", "As", "As", "Ga", "Ga", "Ga", "Ga", "Ga", "As", "As", "As", "As", "As", "Ga", "Ga", "Zr", "Ga", "Zr", "Ga", "Ga", "As", "Zr", "Zr", "As", "Zr", "Zr", "As", "As", "As", "Zr", "Zr", "Zr", "Rh", "Rh", "Rh", "Rh", "Rh", "Rh", "Zr", "Zr", "Zr", "Zr", "Zr", "Zr", "Zr", "Zr", "Zr", "Zr", "Zr", "Zr", "Rh", "Rh", "Rh", "Rh", "Rh", "Rh", "Zr", "Zr", "Zr", "Zr", "Zr", "Zr", "Zr", "Zr", "Zr"], "cartesian_positions_angstrom": [[0.293, 4.081, -16.142], [-6.61, 10.695, -16.157], [-5.247, 5.257, -16.052], [-8.519, 8.699, -15.411], [-3.367, 7.262, -15.359], [-1.89, 1.985, -15.299], [2.848, 3.323, -15.252], [-7.906, 5.992, -15.2], [-2.65, 4.651, -15.061], [-5.929, 8.042, -14.748], [0.806, 1.378, -14.375], [-0.51, 6.596, -14.144], [-0.79, 3.621, -13.773], [-9.672, 7.308, -13.594], [-6.306, 4.574, -13.537], [1.883, 4.457, -13.017], [-8.1, 9.809, -12.894], [-4.082, 6.234, -12.838], [-7.997, 5.986, -12.076], [-6.08, 8.064, -12.075], [0.424, 2.408, -11.83], [0.304, 6.005, -11.478], [-1.952, 4.223, -11.508], [-10.777, 8.169, -11.149], [-5.532, 3.789, -11.051], [-9.366, 10.613, -10.554], [-3.525, 6.022, -10.061], [-1.33, 1.88, -10.033], [-6.273, 6.183, -9.856], [-5.463, 9.969, -9.775], [-2.029, 4.054, -8.707], [2.118, 4.004, -8.587], [-10.048, 8.116, -8.54], [-2.128, 7.874, -8.473], [-6.024, 8.068, -8.36], [-0.003, 4.054, -7.224], [-3.993, 3.897, -7.175], [-12.014, 8.054, -7.061], [-8.085, 8.082, -7.066], [-4.04, 7.98, -6.96], [0.002, 2.064, -5.709], [-8.025, 6.04, -5.661], [-8.024, 10.06, -5.647], [0.012, 5.977, -5.691], [-4.01, 5.916, -5.681], [-6.015, 10.024, -4.253], [-2.005, 6.015, -4.253], [-6.015, 6.015, -4.253], [2.005, 2.005, -4.253], [-2.005, 2.005, -4.253], [-10.024, 8.019, -2.835], [-6.015, 4.01, -2.835], [-6.015, 8.019, -2.835], [2.005, 4.01, -2.835], [-2.005, 4.01, -2.835], [-4.01, 8.019, -1.418], [0.0, 4.01, -1.418], [-4.01, 4.01, -1.418], [-8.019, 8.019, -1.418], [0.0, 0.0, -1.418], [-8.019, 6.015, 0.0], [0.0, 6.015, 0.0], [-4.01, 6.015, 0.0], [-8.019, 10.024, 0.0], [0.0, 2.005, 0.0], [-2.005, 6.015, 1.418], [2.005, 2.005, 1.418], [-2.005, 2.005, 1.418], [-6.015, 6.015, 1.418], [-6.015, 10.024, 1.418], [-2.005, 8.019, 2.835], [2.005, 4.01, 2.835], [-2.005, 4.01, 2.835], [-6.015, 8.019, 2.835], [-10.024, 8.019, 2.835], [0.0, 4.01, 4.253], [-8.019, 8.019, 4.253], [0.0, 0.0, 4.253], [-4.01, 4.01, 4.253], [-4.01, 8.019, 4.253], [-0.036, 6.011, 5.627], [-8.042, 10.03, 5.685], [0.02, 2.019, 5.688], [-4.009, 6.015, 5.658], [-7.99, 5.994, 5.724], [-2.048, 2.001, 6.997], [-2.014, 6.118, 7.073], [-6.041, 10.034, 7.097], [2.006, 2.036, 7.159], [-5.943, 5.855, 7.159], [-2.081, 4.068, 8.375], [-5.856, 7.944, 8.427], [-10.292, 8.027, 8.61], [2.078, 4.152, 8.601], [-5.727, 3.89, 8.709], [-8.049, 7.947, 9.455], [-0.039, 3.454, 9.683], [-3.088, 2.597, 10.364], [-3.927, 5.609, 10.621], [-0.244, 0.679, 10.711], [-1.46, 5.204, 10.925], [-7.646, 10.006, 10.905], [-7.798, 5.782, 11.062], [-5.723, 7.763, 11.15], [-1.989, 7.842, 11.404], [1.902, 2.013, 11.716], [-9.566, 7.496, 12.188], [0.117, 3.715, 12.599], [-1.895, 1.713, 12.665], [-4.061, 6.809, 13.047], [-7.154, 8.768, 13.173], [-2.902, 4.264, 13.225], [-8.651, 11.263, 13.678], [-7.518, 5.738, 13.847], [-10.728, 9.275, 14.296], [-0.293, 6.208, 14.324], [-5.075, 4.993, 14.58], [-6.176, 10.482, 14.715], [-5.542, 7.774, 14.772], [1.302, 4.102, 15.119], [-1.127, 2.265, 15.254], [-2.636, 6.889, 15.305], [-8.452, 8.436, 15.484], [-5.098, 9.344, 16.931], [-3.659, 3.906, 16.692], [1.57, 2.46, 17.087], [-5.974, 6.195, 16.882], [-0.595, 4.892, 16.902], [-11.532, 7.576, 16.819], [-2.811, 7.038, 18.396], [-1.556, 1.701, 18.278], [-8.209, 8.447, 18.507], [-5.498, 7.741, 19.114], [-0.159, 6.388, 19.141], [-10.938, 9.05, 19.321], [-4.828, 5.047, 19.063], [0.417, 3.717, 19.326], [-6.198, 10.432, 19.147], [-7.504, 5.731, 19.8], [-2.202, 4.341, 19.782], [-8.918, 11.124, 19.844], [-4.376, 6.586, 21.34], [0.963, 5.222, 21.561], [-9.66, 8.006, 21.453], [-5.314, 3.511, 21.352], [-0.028, 2.181, 21.571], [-6.635, 8.884, 21.419]]}, "structure_relaxed_in_r2scan": {"lattice_angstrom": [[4.01, 4.01, 0.0], [-12.029, 8.019, 0.0], [2.977, -1.019, 38.846]], "species": ["Zr", "Zr", "Zr", "Rh", "Rh", "Rh", "Rh", "Rh", "Rh", "Zr", "Zr", "Zr", "As", "As", "As", "Zr", "Zr", "Zr", "Zr", "As", "Rh", "As", "Zr", "Zr", "Zr", "Ga", "Ga", "Ga", "Ga", "Ga", "As", "As", "As", "As", "As", "Ga", "Ga", "Ga", "Ga", "Ga", "As", "As", "As", "As", "As", "Ga", "Ga", "Ga", "Ga", "Ga", "As", "As", "As", "As", "As", "Ga", "Ga", "Ga", "Ga", "Ga", "As", "As", "As", "As", "As", "Ga", "Ga", "Ga", "Ga", "Ga", "As", "As", "As", "As", "As", "Ga", "Ga", "Ga", "Ga", "Ga", "As", "As", "As", "As", "As", "Ga", "Ga", "Ga", "Ga", "Ga", "As", "As", "As", "As", "As", "Ga", "Ga", "Zr", "Ga", "Zr", "Ga", "Ga", "As", "Zr", "Zr", "As", "Zr", "Zr", "As", "As", "As", "Zr", "Zr", "Zr", "Rh", "Rh", "Rh", "Rh", "Rh", "Rh", "Zr", "Zr", "Zr", "Zr", "Zr", "Zr", "Zr", "Zr", "Zr", "Zr", "Zr", "Zr", "Rh", "Rh", "Rh", "Rh", "Rh", "Rh", "Zr", "Zr", "Zr", "Zr", "Zr", "Zr", "Zr", "Zr", "Zr"], "cartesian_positions_angstrom": [[0.375, 4.145, -16.121], [-6.534, 10.623, -16.069], [-5.139, 5.254, -16.055], [-8.503, 8.676, -15.432], [-3.322, 7.269, -15.328], [-1.817, 2.022, -15.305], [2.886, 3.322, -15.202], [-7.971, 5.948, -15.071], [-2.582, 4.674, -15.052], [-6.023, 7.859, -14.67], [0.847, 1.41, -14.371], [-0.461, 6.624, -14.15], [-0.706, 3.664, -13.771], [-9.602, 7.405, -13.52], [-6.219, 4.676, -13.582], [1.985, 4.484, -12.986], [-7.987, 9.85, -12.903], [-3.982, 6.271, -12.8], [-7.942, 6.0, -12.041], [-6.018, 8.092, -12.022], [0.436, 2.489, -11.791], [0.313, 5.98, -11.47], [-1.978, 4.225, -11.544], [-10.809, 8.228, -11.154], [-5.469, 3.847, -11.132], [-9.295, 10.598, -10.568], [-3.391, 6.052, -10.004], [-1.316, 1.917, -10.012], [-6.135, 6.142, -9.789], [-5.44, 10.007, -9.742], [-2.08, 4.073, -8.692], [2.118, 4.009, -8.607], [-10.068, 8.152, -8.531], [-2.158, 7.842, -8.456], [-6.038, 8.086, -8.359], [-0.014, 4.045, -7.244], [-4.041, 3.881, -7.16], [-12.021, 8.039, -7.063], [-8.097, 8.073, -7.066], [-4.068, 7.987, -6.95], [-0.004, 2.059, -5.71], [-8.026, 6.044, -5.649], [-8.029, 10.053, -5.643], [0.012, 5.96, -5.684], [-4.02, 5.916, -5.675], [-6.015, 10.024, -4.253], [-2.005, 6.015, -4.253], [-6.015, 6.015, -4.253], [2.005, 2.005, -4.253], [-2.005, 2.005, -4.253], [-10.024, 8.019, -2.835], [-6.015, 4.01, -2.835], [-6.015, 8.019, -2.835], [2.005, 4.01, -2.835], [-2.005, 4.01, -2.835], [-4.01, 8.019, -1.418], [0.0, 4.01, -1.418], [-4.01, 4.01, -1.418], [-8.019, 8.019, -1.418], [0.0, 0.0, -1.418], [-8.019, 6.015, 0.0], [0.0, 6.015, 0.0], [-4.01, 6.015, 0.0], [-8.019, 10.024, 0.0], [0.0, 2.005, 0.0], [-2.005, 6.015, 1.418], [2.005, 2.005, 1.418], [-2.005, 2.005, 1.418], [-6.015, 6.015, 1.418], [-6.015, 10.024, 1.418], [-2.005, 8.019, 2.835], [2.005, 4.01, 2.835], [-2.005, 4.01, 2.835], [-6.015, 8.019, 2.835], [-10.024, 8.019, 2.835], [0.0, 4.01, 4.253], [-8.019, 8.019, 4.253], [0.0, 0.0, 4.253], [-4.01, 4.01, 4.253], [-4.01, 8.019, 4.253], [-0.053, 6.012, 5.614], [-8.047, 10.035, 5.681], [0.01, 2.017, 5.694], [-4.004, 6.016, 5.654], [-7.984, 6.001, 5.717], [-2.079, 1.994, 6.994], [-2.006, 6.156, 7.082], [-6.042, 10.047, 7.088], [2.001, 2.035, 7.174], [-5.937, 5.835, 7.172], [-2.128, 4.073, 8.313], [-5.848, 7.949, 8.394], [-10.301, 8.029, 8.61], [2.022, 4.175, 8.646], [-5.712, 3.893, 8.744], [-8.043, 7.943, 9.429], [-0.117, 3.465, 9.646], [-2.94, 2.604, 10.369], [-3.782, 5.587, 10.666], [-0.194, 0.662, 10.744], [-1.304, 5.283, 11.064], [-7.58, 9.964, 10.878], [-7.774, 5.762, 11.067], [-5.692, 7.757, 11.108], [-1.877, 7.881, 11.542], [2.021, 1.956, 11.641], [-9.551, 7.442, 12.241], [0.149, 3.551, 12.527], [-1.889, 1.63, 12.686], [-4.081, 6.862, 13.014], [-7.089, 8.756, 13.209], [-2.779, 4.282, 13.316], [-8.686, 11.147, 13.734], [-7.434, 5.802, 13.835], [-10.785, 9.237, 14.228], [-0.386, 6.233, 13.636], [-5.029, 5.062, 14.547], [-6.148, 10.504, 14.735], [-5.446, 7.835, 14.855], [1.122, 4.127, 14.962], [-1.152, 2.186, 15.268], [-2.507, 6.961, 15.173], [-8.443, 8.409, 15.532], [-5.056, 9.399, 16.981], [-3.692, 3.888, 16.685], [1.572, 2.53, 16.975], [-6.026, 6.269, 16.907], [-0.717, 4.884, 16.782], [-11.564, 7.614, 16.836], [-2.75, 7.085, 18.3], [-1.568, 1.69, 18.248], [-8.242, 8.409, 18.46], [-5.473, 7.744, 19.103], [-0.161, 6.374, 19.07], [-10.959, 9.062, 19.255], [-4.789, 5.038, 18.926], [0.374, 3.717, 19.124], [-6.29, 10.431, 19.091], [-7.499, 5.734, 19.816], [-2.216, 4.348, 19.757], [-8.98, 11.078, 19.82], [-4.291, 6.495, 21.238], [0.941, 5.165, 21.44], [-9.656, 7.928, 21.358], [-5.372, 3.476, 21.308], [-0.056, 2.146, 21.439], [-6.662, 8.826, 21.326]]}}], "notes_on_the_results": {"notes": ["in cells 1 and 2 the two interfaces together are rich in the semiconductor's anions, as the search could choose among a face's endings and add atoms; a real contact with fewer to draw on could have another barrier", "in all of its cells the two crystals have mixed, so the interface isn't abrupt: the barrier there is that of the mixed layer found, and not of the contact's own crystal and face, and the interface energy includes the heat of that reaction, as far as this thin cell and short search let it go", "the search could add or remove atoms at the chemical potentials given, as if from a reservoir, and the interface energy includes what that gained; had the two crystals been their only source, with pure elements left over, the same cells would give 0.12 J/m², or less if those elements reacted in turn", "the calculated gap is 0.2 to 0.4 eV narrower than the measured one"]}, "run_times": ["structure search with the learned potential PET-MAD, 3 runs (139 to 149 atoms): 441 to 700 s each on 16 vCPUs (AMD EPYC, Intel Xeon).", "r²SCAN relaxation in our DFT code, 2 runs (147 to 149 atoms): 435 to 673 s each on 16 vCPUs (Intel Xeon).", "r²SCAN single point in our DFT code (149 atoms): 616 s on 60 vCPUs (Intel Xeon).", "r²SCAN single point in our DFT code (147 atoms): 113 s on 60 vCPUs (AMD EPYC)."]}